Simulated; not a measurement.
{"formula": "CsPbPO4", "space_group": "Pnma", "property": "lattice thermal conductivity", "of": {"temperature_K": 600}, "method": {"name": "the phonons' Boltzmann equation with three-phonon, four-phonon and isotope scattering, and wave-like tunnelling between branches, on forces from r²SCAN", "program": "The DFT code, phono3py 4.13 and FourPhonon 1.3, with our own scripts for the force constants", "known_error": "In our tests near 300 K, some in PBEsol, crystals that were too anharmonic for this method or had imaginary modes came out at 0.3 to 4 times the measured value."}, "notes": ["The crystal is taken as perfectly ordered, and any mixing of its elements on one kind of site, as in a solid solution, would usually lower the conductivity, and greatly if their masses differ widely.", "Wavevectors q are in the reciprocal axes of the conventional cell.", "The vibrations are calculated without spin–orbit coupling, which can shift them with such heavy atoms.", "The remaining notes are on the crystal's structure and ground state.", "The gap in r²SCAN is typically 20 to 30% too narrow, by our tests.", "With spin–orbit coupling a gap in r²SCAN is usually too narrow, so it needn't be nearer the real one than the gap without."], "caution": "Some of these results are doubtful; see the notes after them.", "values": {"conductivity_W_per_m_K": null}, "structure": {"cell": {"a": 9.956, "b": 5.672, "c": 9.092}, "sites": [["Cs", "4c", 0.0235, 0.25, 0.1492], ["Pb", "4c", 0.1582, 0.25, 0.593], ["P", "4c", 0.3336, 0.25, 0.9129], ["O", "4c", 0.3981, 0.25, 0.7599], ["O", "4c", 0.4432, 0.25, 0.0351], ["O", "8d", 0.2448, 0.0267, 0.9336]], "relaxed_in": "r²SCAN", "starting_structure": "a calculated one from the Materials Project"}, "ground_state": {"method": "r²SCAN", "program": "dft", "energy_above_hull_meV_per_atom": 0, "magnetic_order": "none"}, "notes_on_the_results": {"notes": ["The conductivity isn't settled, since the calculation gives its phonons a mean width of 19.0% of their frequencies, counting none as over 100%, which is too wide for the method, whose limit is 8%. That width may be the method's error, since the crystal has stiff bonds, with phonons up to 1086 cm⁻¹, and where such bonds swing, as in a molecular ion, this method can overstate four-phonon scattering. Without four-phonon scattering, whose calculated rates are unsure once they are so high, the mean width would be 7.4%. The fitted force constants give no imaginary phonon.", "The solution itself came to 0.64 W/(m K), as a mean over directions. That and the figures below may be far off, and count as no values. In our tests, crystals that were too anharmonic mostly came out at 0.4 to 0.9 times their measured conductivities, but CuI at 4 times. The force constants were fitted to the forces in 50 randomly displaced supercells, with Born charges found by perturbation theory with r²SCAN.", "By direction, the solution came to 0.60 W/(m K) along a, 0.77 along b and 0.54 along c.", "The heat capacity is 2.04 MJ/(m³ K). In displacements as large as classical thermal motion's, the cubic forces are 22% of the harmonic ones. The strongest bonds set that figure, which says little of a loosely held atom. Over all the modes, most of which carry little heat, the phonons' widths are on average 19.0% of their frequencies, and would be 7.4% without four-phonon scattering. Four-phonon collisions make 37% of the scattering of those that carry the heat.", "Half of the heat is carried by phonons below 30 cm⁻¹, and nine tenths below 423, in a spectrum that reaches 1086 and whose widest gap runs from 593 to 903. Half is carried by free paths of over 2.4 nm, in modes that hold 1.1% of the heat capacity. Half is carried by phonons that are faster than 1.4 km/s, and half by those that live longer than 1.6 ps. These medians follow whichever modes still carry the heat, so more scattering can raise them.", "By frequency, in steps of 100 cm⁻¹ from zero, the shares of the heat are 78, 7, 2, 1, 4 and 5%, with 3% above 600. By branch, counted from the lowest at each wavevector, the first 6 carry 20, 21, 17, 2, 1 and 1%, and the other 78 together 38%.", "These are the 8 modes with the largest shares of the heat on this mesh of 225 wavevectors, each with its number of equivalent wavevectors, its frequency, speed and lifetime, and their joint share: branch 3 at q = (0, 1/9, 0), ×2, 23 cm⁻¹, 3.4 km/s, 5.6 ps, 3.8%; branch 3 at q = (0, 1/9, 1/5), ×4, 28 cm⁻¹, 2.9 km/s, 3.3 ps, 3.0%; branch 2 at q = (0, 1/9, 0), ×2, 10 cm⁻¹, 1.6 km/s, 18 ps, 2.6%; branch 3 at q = (0, 0, 1/5), ×2, 16 cm⁻¹, 2.2 km/s, 7.2 ps, 2.5%; branch 2 at q = (0, 0, 1/5), ×2, 12 cm⁻¹, 1.6 km/s, 14 ps, 2.5%; branch 2 at q = (1/5, 1/9, 1/5), ×8, 21 cm⁻¹, 1.6 km/s, 4.0 ps, 2.0%; branch 3 at q = (1/5, 0, 1/5), ×4, 28 cm⁻¹, 2.6 km/s, 2.5 ps, 2.0%; branch 2 at q = (1/5, 1/9, 0), ×4, 18 cm⁻¹, 1.8 km/s, 5.5 ps, 1.9%. The modes nearest Γ also stand for the longer waves that the mesh misses, so their shares, and those of the lowest frequencies, depend on the mesh. The four-phonon rates are sampled at random, so the lifetime and share of a mode that is scattered mostly that way can be far off.", "It would be 29% higher without four-phonon scattering, the same with one isotope of each element, and the same by relaxation times, which treat every collision as resisting the flow. Tunnelling between modes gives 68% of it, or 0.43 W/(m K), which is left out of the shares of the heat above. Our own correction for the longest sound waves, which phono3py's mesh samples poorly, gives 5% of the conductivity. In grains of 100 nm, whose walls scatter every phonon, it is 0.63 W/(m K), or 98% as much. That includes 0.43 W/(m K) of tunnelling, which was calculated again with the walls' scattering added to the modes' widths. Of the heat in those grains, tunnelling aside, half is carried below 31 cm⁻¹ and nine tenths below 424, and the lowest three branches carry 56%. With tunnelling, the conductivity within such a grain is 0.60 W/(m K) along a, 0.75 along b and 0.53 along c. Tunnelling isn't calculated again for the mean values without four-phonon scattering and with one isotope of each element, but is held at 0.43 W/(m K).", "By the fitted force constants, the lowest optical mode at Γ is 34 cm⁻¹, moving the atoms mostly along b, with 86% of its kinetic energy on Pb; and the lowest mode of the waves that double the cell, at q = (1/2, 0, 0), is 22 cm⁻¹, moving the atoms mostly along b, with 62% of its kinetic energy on Pb and 24% on Cs. Under 40 cm⁻¹ the fit can be off by tens of cm⁻¹, and can hide a weak instability. A mode can be low because its atoms are heavy, so these shares needn't show which atom is held most loosely.", "At 600 K its phonons are strongly damped. Heat then also shifts their frequencies, which is left out, and can change the value by a third or more. The widths and the four-phonon share may be too high, and the conductivity too low, since the crystal has stiff bonds, with phonons up to 1086 cm⁻¹, and where such bonds swing, as in a molecular ion, this method can overstate four-phonon scattering.", "A separate calculation of its harmonic spectrum, by frozen waves, found no imaginary mode at its own wavevectors."]}, "run_times": {"this_property": ["Drawing of randomly displaced supercells: 2 s on 4 vCPUs (Intel Xeon).", "r²SCAN single point, 54 runs: from 10 s (84 atoms, 3 k-points) to 34 s (140 atoms, 4 k-points) on 16 vCPUs (AMD EPYC), summing to 18 min.", "r²SCAN DFPT permittivity and Born charges with their ground state (28 atoms, 24 k-points, further k-points of its own for the field's response): 25 s on 16 vCPUs (AMD EPYC).", "phono3py and FourPhonon, phonon Boltzmann transport with three-phonon scattering and randomly sampled four-phonon processes, after a fit of force constants to given forces (28 atoms, 225 three-phonon q-points): 4.7 min on 16 vCPUs (Intel Xeon).", "Together these used 6.2 vCPU-hours."]}}